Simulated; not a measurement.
{"material": "amorphous Ge₃₆S₅₀Te₁₄", "nominal_atomic_percent": {"Ge": 36.0, "S": 50.0, "Te": 14.0}, "how_its_cells_were_made": "A learned potential (a NEP) cooled 6 melts of about 100 atoms (starting temperature 1200 K) at 0.7 K/ps, under 0.3 GPa, and another, PET-MAD, annealed them. VASP, in r²SCAN+rVV10 without spin, then relaxed each glass's atoms and volume at 0 K. The melts were cooled under a load, which was chosen to bring six trial glasses near their measured densities. So fast a quench leaves more disorder than a real glass has, and the composition may really crystallise or unmix.", "cell": "Number 5 of 6. One cell's values scatter about the glass's.", "atoms_in_the_cell": {"Ge": 36, "S": 50, "Te": 14}, "structure": {"method": "A learned potential's quench, last relaxed in r²SCAN+rVV10 by our DFT code.", "cubic_cell_side_angstrom": 14.149, "positions_angstrom": {"Ge": [[11.54, 12.22, 4.56], [7.68, 13.48, 1.68], [13.79, 14.03, 0.81], [11.31, 7.8, 1.26], [4.75, 11.51, 10.12], [1.5, 7.87, 10.01], [8.41, 3.7, 11.9], [2.06, 13.95, 9.95], [12.7, 0.94, 5.33], [12.52, 7.33, 12.01], [5.87, 9.26, 10.36], [7.19, 1.53, 6.72], [4.2, 13.83, 7.37], [12.76, 8.07, 7.27], [3.4, 12.7, 3.49], [7.26, 1.97, 0.42], [2.73, 10.84, 0.81], [9.41, 4.41, 1.01], [7.47, 8.86, 6.02], [0.06, 4.38, 11.14], [12.69, 4.64, 5.86], [9.04, 7.05, 12.53], [10.89, 8.36, 4.54], [11.63, 5.29, 3.64], [3.28, 7.13, 1.12], [5.06, 7.26, 7.53], [8.26, 9.38, 12.15], [13.35, 1.54, 11.07], [4.04, 9.53, 6.93], [1.69, 5.61, 7.42], [8.94, 11.58, 13.13], [12.12, 12.7, 12.3], [5.25, 9.01, 3.27], [1.39, 1.87, 2.8], [9.17, 0.47, 4.73], [2.13, 4.58, 2.02]], "S": [[10.72, 3.53, 2.57], [4.77, 10.94, 2.2], [10.67, 6.41, 11.17], [8.08, 12.9, 3.78], [2.79, 1.13, 8.3], [0.75, 4.41, 5.81], [6.07, 9.2, 12.62], [1.62, 5.33, 9.8], [3.25, 3.04, 3.21], [13.35, 8.44, 10.32], [13.86, 5.76, 12.85], [7.34, 5.67, 12.15], [11.97, 5.86, 7.53], [11.79, 2.64, 6.45], [12.58, 13.21, 6.46], [8.14, 2.42, 4.83], [7.28, 3.98, 1.42], [10.63, 9.43, 2.56], [1.17, 7.77, 7.52], [13.04, 8.08, 4.92], [5.28, 0.84, 5.79], [6.81, 2.19, 12.4], [10.9, 12.02, 14.09], [5.82, 0.58, 1.39], [10.18, 3.53, 13.29], [0.16, 3.5, 1.9], [9.3, 6.72, 0.74], [7.52, 11.49, 0.69], [5.39, 7.37, 1.76], [2.51, 8.73, 13.98], [5.71, 13.13, 8.9], [9.8, 6.42, 4.23], [12.57, 3.4, 10.04], [0.92, 2.57, 12.12], [1.87, 0.3, 1.33], [9.12, 0.77, 0.77], [3.72, 8.6, 4.77], [4.96, 7.3, 9.85], [11.2, 0.39, 3.63], [0.68, 0.94, 4.71], [12.77, 6.35, 1.98], [11.69, 0.78, 12.3], [12.06, 8.84, 13.59], [7.19, 6.8, 6.78], [8.08, 9.32, 9.92], [13.98, 14.14, 9.65], [3.16, 5.12, 0.11], [7.4, 9.16, 3.81], [1.99, 6.59, 2.9], [6.22, 10.37, 7.02]], "Te": [[2.23, 11.38, 9.56], [9.9, 9.65, 6.52], [3.51, 0.56, 11.99], [2.77, 12.16, 6.04], [13.31, 11.83, 2.45], [10.88, 11.65, 10.25], [4.09, 4.9, 6.91], [1.48, 10.65, 3.34], [6.69, 3.29, 8.55], [9.11, 13.95, 7.21], [9.28, 3.32, 9.51], [4.84, 12.38, 12.57], [0.39, 12.27, 13.02], [8.65, 13.05, 11.03]]}}, "density": {"method": "The volume that VASP's r²SCAN+rVV10 gave after the learned potential's quench.", "known_error": "It was about 4% under the measured density in 32 chalcogenide glasses and films.", "g_per_cm3": 3.52}, "thermal_conductivity": {"method": "Calculated by the harmonic theory of Allen and Feldman, in r²SCAN+rVV10 without spin, by our plane-wave PAW DFT code. That relaxed the cell's atoms again at its volume, to 0.003 eV/Å, and found its force constants by perturbation theory, at 300 eV and Γ. They were interpolated to 4×4×4 wavevectors, with the long-ranged forces of the Born charges. A mode's diffusivity sums its couplings to the others by the heat flux, and we gave that sum's delta function a Gaussian's standard deviation of 0.53 meV, which is four spacings of the lower half of the modes. The modes have Bose–Einstein statistics, and the structure is frozen at every temperature. Anharmonicity, the long free paths of sound waves, any electrons' heat and a film's interfaces are left out.", "known_error": "It usually reads low, and it failed its check on changes. For about 35 chalcogenide glasses and films at room temperature, it gave a median of about 0.75 of the measured value, and 0.6 to 1.15 for eight in ten. Most bulk selenides read about 0.7, as did Ge₂Sb₂Te₅, the best-measured film, while one laboratory's films and two Te-rich glasses mostly read high. It followed the changes among bulk Ge–Ga–Se glasses, but among like tellurides it did worse than assuming none. Other temperatures are unchecked, and many such glasses soften or crystallise below 600 K.", "at_300_k_w_per_m_k": 0.167, "along_x_y_and_z_at_300_k_w_per_m_k": [0.156, 0.175, 0.17], "by_temperature_w_per_m_k": {"100 K": 0.138, "150 K": 0.153, "200 K": 0.16, "250 K": 0.164, "300 K": 0.167, "400 K": 0.17, "500 K": 0.171, "600 K": 0.172}}, "dielectric_response": {"method": "Perturbation theory in r²SCAN+rVV10 by our DFT code, on one shifted k-point, with the ions' part from the harmonic modes at Γ. One soft mode can dominate that part in a cell.", "known_error": "These weren't checked against measurements, and defect levels in a quenched cell's gap can inflate them. In 99 chalcogenide cells the electronic constant was a median 6% above that of a method in VASP, and the static one 9%.", "electronic_dielectric_constant": 6.49, "static_dielectric_constant": 9.4, "mean_born_charges_e": {"Ge": 2.37, "S": -1.55, "Te": -0.56}}, "run_times": ["r²SCAN+rVV10 relaxation, perturbation theory with a field and Allen–Feldman sums in our DFT code (100 atoms): 750 s on 16 vCPUs (AMD EPYC)."]}